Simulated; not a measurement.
{"formula": "CdZnS2", "space_group": "R3m", "property": "orbital make-up of the electronic states", "method": {"name": "r²SCAN, with Löwdin's projections of the states", "program": "our DFT code", "known_error": "In our tests on 61 crystals, our DFT code and VASP agreed within 0.05 eV on a centre and 1 point on a share nine times in ten, but another choice of orbitals often changes a share by 10 to 60% of itself, and typically moves a centre by 0.1 eV, or by 0.3 for an early metal's d and 0.7 for a metal's p."}, "notes": ["Our DFT code projects the states on free atoms' orbitals, made orthogonal by Löwdin's method, and our own script averages over energy, so counts and shares are approximate.", "A shell's centre is the mean energy of the middle 80% of its filled states, over all its element's atoms, and its marks are the means around their 10% and 90% points. Its count includes its share of the bonds, so a formally empty shell has one too.", "In our tests against measurement (in arXiv:1505.05245 and arXiv:2007.11150), r²SCAN put the d states of Zn and Cd 1.6 to 3.2 eV too high.", "Energies are from the valence-band top, and states are counted down to −17 eV. A shell may have gaps between its marks, so its centre is a mean and needn't be a level. Weight in a distant band can pull a mark far out, and the centre too.", "The shares of the highest filled and the lowest empty state are means over any states that are degenerate with them. Those within 0.3 eV can differ, since a flatter band nearby can outweigh that state.", "The remaining notes are on the crystal's structure and ground state.", "The gap in r²SCAN is typically 20 to 30% too narrow, by our tests."], "caution": "Some of these results are doubtful; see the notes after them.", "values": {"filled_shells": {"Cd 4d": {"electrons_per_atom": 10.0, "centre_eV": -7.69, "lower_mark_eV": -7.9, "upper_mark_eV": -7.0}, "Zn 3d": {"electrons_per_atom": 10.0, "centre_eV": -6.15, "lower_mark_eV": -6.4, "upper_mark_eV": -5.5}, "S 3p": {"electrons_per_atom": 5.2, "centre_eV": -2.34, "lower_mark_eV": -5.3, "upper_mark_eV": -0.8}}, "shares_within_0.3_eV_of_the_valence_band_top_percent": {"S 3p": 90, "Cd 4d": 5, "Zn 3d": 3, "the rest": 2}, "shares_within_0.3_eV_of_the_conduction_band_bottom_percent": {"S 3p": 7, "the rest": 93}, "shares_of_the_highest_filled_state_percent": {"S 3p": 91, "Cd 4d": 5, "Zn 3d": 3, "the rest": 1}, "shares_of_the_lowest_empty_state_percent": {"the rest": 100}}, "structure": {"cell": {"a": 3.967, "c": 19.701}, "sites": [["Cd", "3a", 0, 0, 0], ["Zn", "3a", 0, 0, 0.4978], ["S", "3a", 0, 0, 0.1285], ["S", "3a", 0, 0, 0.6156]], "relaxed_in": "r²SCAN", "starting_structure": "a calculated one from the Alexandria database"}, "ground_state": {"method": "r²SCAN", "program": "our DFT code", "energy_above_hull_meV_per_atom": 36, "magnetic_order": "none"}, "notes_on_the_results": {"notes": ["The rest of the states lies in shells that aren't named, such as most elements' outer s, or in no orbital, as between the atoms. At the conduction-band bottom it is so large that the named shells are a poor description. Most metals' empty p shells aren't projected on, so their neighbours' counts and shares take in part of that weight.", "The remaining notes are on the crystal's structure and ground state.", "Another structure of this formula, one built by analogy in space group I-42d, lies 28 meV per atom below the crystal."]}, "run_times": {"this_property": ["Our DFT code, r²SCAN single point with density of states (4 atoms, 8×8×8 k-mesh, 16×16×16 k-mesh for the density of states): 32 s on 4 vCPUs (AMD EPYC)."]}}